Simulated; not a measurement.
{"material": "amorphous SiO₂/largely crystalline HfO₂ with an oxide layer of Pa, at 3.6×10¹⁴ cations/cm²", "family": "thinner and thicker dipole layers between amorphous silica and largely crystalline hafnia", "design": {"dopant": "Pa", "codopant": null, "share": 50, "cations": 4}, "added_cations_1e14_per_cm2": {"Pa": 3.63}, "method": "Learned potentials made this structure. NEP89 quenched the two films, and PET-MAD relaxed them, and then, with every mass set to 25 u, melted the middle of the stack at 5000 K, held it at 3200 K for 4.5 ps, cooled it to 1400 K in 9 ps and then to 100 K, and relaxed it. r²SCAN at 500 eV (PAW, Γ point, dipole correction) then relaxed it for up to 12 steps, towards 0.12 eV/Å. Atoms tagged 0 stayed where the potentials put them, and those tagged 2 moved as one body. The undoped stacks' and crystalline oxides' values were calculated beforehand in the DFT code, with the same PAW files. A threshold shift is the vacuum step of a blank, which is the same stack with a layer of HfO₂, less this stack's. The blank's layer has as many cations as this one. What HSE06 adds to the blank is taken from a blank with eight. No cell was tested for whether bonds still join the silica to the hafnia.", "check_against_measurements": "At this dose the method failed its check. With La, Al and Y, mean shifts from the blank were 0.165 V off, where predicting no shift gives 0.166, though the three came out in the measured order. From the stack with no layer, which wasn't the check's zero, they were 0.05 V off. The measured values were interpolated or scaled from other doses, and the other elements and quantities are unchecked at this one. No measured shift was compared for Pa.", "limits": "There is no silicon channel, gate metal or fixed charge, and the layer was put at the interface by hand. The potentials have no explicit long-range electrostatics. PET-MAD's energies favour large dipoles more than r²SCAN's do, so it probably exaggerates differences between layers. The slab's free faces can set its gap. The melt's height is fixed by an assumed volume for each oxide, which the added thickness mostly repeats.", "note": "This is one small glass. Its step scatters from glass to glass by 0.6 to 1.2 V, depending on the layer, so only the mean of many is a prediction. A state's shares are as the DFT code divides it among the atoms, and another division would give other shares.", "zero_of_the_shifts": "The blank only adds HfO₂ to HfO₂, which should shift nothing, yet its vacuum step lies 0.21 ± 0.05 V from that of the stack with no layer, for an unknown cause. So the zero of these shifts is unsure by about that much, and those from the blank were mostly more negative than the measured ones.", "threshold_shift_of_all_cells_V": {"mean": -0.233, "standard_error": 0.067, "cells": 126, "mean_from_the_stack_with_no_layer": -0.027}, "r2SCAN": {"vacuum_step_hafnia_less_silica_eV": -0.525, "slab_gap_eV": 2.594, "highest_filled_state_shares": {"O": 0.95, "Si": 0.0, "Hf": 0.05, "Pa": 0.0}, "lowest_empty_state_shares": {"O": 0.12, "Si": 0.0, "Hf": 0.01, "Pa": 0.88}, "threshold_shift_V": -0.897, "largest_force_left_eV_per_angstrom": 0.155, "dopants": {"Pa": {"effective_coordination_number": 5.6, "oxygen_bond_angstrom": 2.192, "share_of_its_oxygens_on_Si": 0.36, "share_of_its_oxygens_on_Hf": 0.77}}, "Si_O_Si_bridges": 42, "oxygens_on_one_Si": 12, "O_O_bonds": 0}, "HSE06_on_that_structure": {"vacuum_step_hafnia_less_silica_eV": -0.539, "slab_gap_eV": 3.956}, "structure_from_the_learned_potentials": {"cell_angstrom": [10.5, 10.5, 28.0], "elements": "O Si Si Si O O O Si O O O O O O O Si O O Si Si O O Si O O Si O O Si O Si O Si O Si O O O Si O O O O O Si Si O O O Si O O O O Si O O Si O O O O O Si O Si O Si Si Si O O O O Hf O O O Hf Hf O Hf O Hf Hf O O Hf O O O O Hf O O O O Hf Hf O O O Hf O O Hf O O O O Hf O Hf Hf O O Hf Hf Hf O O O O O O O O O Hf O O Hf Hf Hf Hf O O O O Hf O O O O O Pa O Pa O Pa O O O Pa O O O O", "tags": "00010101100101010011101101110001011110000001000010010101011110101100010112121211111222221212111212222222112122211212121121221211112122121122211111111111111111", "positions_angstrom": [[7.743, 0.365, 5.526], [9.655, 6.299, 8.144], [7.18, 1.645, 6.401], [8.557, 7.095, 11.069], [1.966, 5.513, 5.728], [2.666, 3.983, 9.608], [10.245, 7.582, 7.359], [2.189, 8.896, 10.207], [1.626, 10.348, 10.853], [6.762, 8.245, 5.331], [7.498, 1.3, 7.979], [9.695, 0.493, 10.481], [8.402, 5.485, 7.494], [5.111, 10.482, 12.362], [0.429, 5.288, 8.066], [9.377, 3.407, 15.465], [3.124, 0.401, 6.752], [3.268, 7.054, 7.49], [10.193, 0.309, 14.679], [2.27, 3.438, 11.063], [6.951, 6.81, 11.002], [9.973, 4.476, 5.774], [5.53, 6.028, 10.996], [6.812, 6.445, 16.594], [5.882, 6.712, 7.318], [8.669, 5.72, 13.758], [8.938, 8.625, 11.49], [6.913, 10.016, 10.1], [1.796, 0.036, 7.622], [5.55, 1.588, 6.201], [4.544, 6.226, 8.076], [1.403, 7.53, 10.536], [3.195, 3.532, 8.168], [9.204, 6.715, 9.637], [5.241, 3.011, 11.599], [6.54, 8.143, 14.674], [9.506, 4.377, 14.162], [1.057, 1.199, 8.516], [6.973, 10.341, 8.528], [4.412, 6.795, 5.192], [4.245, 4.676, 7.694], [9.366, 8.758, 5.34], [4.045, 2.17, 8.277], [9.147, 6.126, 12.246], [7.913, 9.271, 5.92], [8.308, 4.665, 6.096], [7.144, 5.593, 5.293], [2.264, 9.379, 8.667], [5.642, 4.407, 10.887], [2.872, 6.86, 5.912], [5.365, 10.351, 8.169], [4.693, 6.481, 9.666], [7.734, 9.245, 7.569], [3.453, 8.73, 11.219], [6.051, 6.814, 5.707], [1.07, 2.352, 10.936], [7.751, 3.126, 6.07], [9.098, 10.21, 11.816], [10.067, 0.034, 13.074], [5.946, 1.828, 10.739], [6.554, 9.466, 16.971], [1.903, 3.441, 7.156], [7.036, 5.476, 13.858], [0.908, 4.65, 6.633], [1.796, 4.681, 11.934], [6.345, 0.398, 11.39], [0.64, 10.018, 6.651], [0.274, 8.526, 6.16], [4.538, 0.976, 7.319], [0.693, 1.01, 10.131], [1.712, 7.989, 5.522], [7.698, 0.383, 12.278], [1.622, 8.601, 13.186], [2.348, 5.908, 20.987], [4.808, 2.486, 18.75], [10.321, 2.413, 20.78], [8.762, 10.081, 18.32], [2.349, 9.409, 20.99], [0.368, 2.552, 18.326], [2.839, 4.473, 16.529], [5.805, 2.925, 13.09], [6.767, 5.862, 18.501], [8.927, 2.268, 18.184], [3.814, 9.408, 22.387], [6.479, 0.665, 21.285], [7.594, 2.416, 20.988], [5.066, 5.914, 20.803], [6.479, 7.663, 21.286], [1.97, 2.405, 16.88], [5.109, 0.662, 22.76], [9.201, 9.824, 15.541], [7.924, 4.165, 22.804], [5.123, 9.366, 18.647], [3.736, 7.983, 19.01], [4.045, 9.219, 16.74], [7.591, 9.414, 20.99], [4.542, 4.166, 15.322], [3.814, 2.407, 22.387], [9.071, 2.413, 22.368], [10.363, 7.663, 22.735], [7.923, 0.666, 22.803], [10.32, 5.912, 20.78], [3.813, 5.908, 22.385], [5.066, 9.413, 20.804], [9.561, 7.67, 17.575], [8.227, 8.036, 16.089], [2.666, 7.657, 22.804], [1.569, 5.95, 17.127], [2.666, 4.158, 22.803], [5.11, 7.659, 22.761], [1.234, 0.658, 21.268], [6.644, 0.815, 15.063], [10.448, 5.913, 18.489], [1.234, 4.158, 21.266], [3.793, 0.709, 18.352], [2.666, 0.658, 22.808], [2.626, 0.476, 16.615], [9.071, 5.912, 22.368], [5.421, 9.733, 15.23], [1.488, 9.338, 17.189], [10.364, 4.16, 22.736], [10.308, 3.904, 16.692], [10.362, 0.663, 22.736], [5.11, 4.162, 22.762], [6.433, 7.755, 19.157], [5.067, 2.415, 20.804], [6.27, 0.685, 19.142], [5.735, 2.207, 17.017], [0.024, 9.325, 18.634], [1.061, 7.586, 19.143], [2.349, 2.407, 20.99], [2.672, 7.679, 17.481], [1.234, 7.659, 21.266], [9.07, 9.412, 22.368], [6.037, 2.742, 15.016], [7.593, 5.913, 20.989], [8.604, 5.348, 18.531], [6.207, 4.045, 19.156], [7.924, 7.662, 22.802], [6.479, 4.164, 21.286], [10.319, 9.413, 20.78], [0.959, 4.222, 19.155], [3.675, 4.002, 18.157], [4.004, 6.401, 16.503], [3.87, 0.681, 14.968], [3.04, 10.072, 13.023], [9.727, 1.826, 15.141], [2.278, 6.701, 12.433], [1.299, 0.255, 14.939], [7.638, 0.965, 17.327], [4.063, 8.58, 14.095], [9.092, 6.913, 14.759], [4.646, 6.325, 12.336], [5.239, 6.31, 14.734], [3.611, 2.719, 11.671], [2.753, 5.987, 14.246], [0.893, 0.688, 19.0], [7.771, 3.327, 15.766]]}, "structure_after_r2SCAN": {"cell_angstrom": [10.5, 10.5, 28.0], "elements": "O Si Si Si O O O Si O O O O O O O Si O O Si Si O O Si O O Si O O Si O Si O Si O Si O O O Si O O O O O Si Si O O O Si O O O O Si O O Si O O O O O Si O Si O Si Si Si O O O O Hf O O O Hf Hf O Hf O Hf Hf O O Hf O O O O Hf O O O O Hf Hf O O O Hf O O Hf O O O O Hf O Hf Hf O O Hf Hf Hf O O O O O O O O O Hf O O Hf Hf Hf Hf O O O O Hf O O O O O Pa O Pa O Pa O O O Pa O O O O", "tags": "00010101100101010011101101110001011110000001000010010101011110101100010112121211111222221212111212222222112122211212121121221211112122121122211111111111111111", "positions_angstrom": [[7.743, 0.365, 5.526], [9.655, 6.299, 8.144], [7.18, 1.645, 6.401], [8.604, 7.232, 11.014], [1.966, 5.513, 5.728], [2.685, 4.013, 9.598], [10.245, 7.582, 7.359], [2.318, 8.978, 10.233], [1.743, 10.425, 10.86], [6.762, 8.245, 5.331], [7.498, 1.3, 7.979], [9.787, 0.534, 10.338], [8.402, 5.485, 7.494], [5.504, 10.499, 12.546], [0.429, 5.288, 8.066], [10.073, 3.726, 15.21], [3.124, 0.401, 6.752], [3.268, 7.054, 7.49], [10.628, 0.599, 14.397], [2.344, 3.48, 11.067], [7.004, 6.913, 10.977], [9.973, 4.476, 5.774], [5.601, 6.1, 10.943], [7.188, 6.957, 16.381], [5.882, 6.712, 7.318], [9.016, 5.922, 13.698], [8.993, 8.754, 11.437], [6.965, 10.055, 10.106], [1.796, 0.036, 7.622], [5.55, 1.588, 6.201], [4.544, 6.226, 8.076], [1.577, 7.596, 10.619], [3.195, 3.532, 8.168], [9.226, 6.804, 9.598], [5.333, 3.096, 11.543], [6.998, 8.547, 14.369], [10.063, 4.693, 13.908], [1.057, 1.199, 8.516], [6.973, 10.341, 8.528], [4.412, 6.795, 5.192], [4.245, 4.676, 7.694], [9.366, 8.758, 5.34], [4.045, 2.17, 8.277], [9.266, 6.295, 12.144], [7.913, 9.271, 5.92], [8.308, 4.665, 6.096], [7.144, 5.593, 5.293], [2.264, 9.379, 8.667], [5.708, 4.481, 10.777], [2.872, 6.86, 5.912], [5.365, 10.351, 8.169], [4.707, 6.545, 9.653], [7.734, 9.245, 7.569], [3.637, 8.909, 11.192], [6.051, 6.814, 5.707], [1.142, 2.397, 10.952], [7.751, 3.126, 6.07], [9.256, 10.328, 11.714], [10.344, 0.181, 12.856], [5.979, 1.856, 10.711], [7.144, 9.962, 16.612], [1.903, 3.441, 7.156], [7.439, 5.453, 13.935], [0.908, 4.65, 6.633], [1.903, 4.739, 11.933], [6.524, 0.493, 11.395], [0.64, 10.018, 6.651], [0.274, 8.526, 6.16], [4.538, 0.976, 7.319], [0.792, 1.06, 10.126], [1.712, 7.989, 5.522], [7.932, 0.611, 12.18], [1.888, 8.587, 13.262], [3.003, 6.459, 20.682], [5.368, 3.083, 18.432], [10.976, 2.964, 20.475], [9.344, 10.651, 18.007], [3.004, 9.96, 20.684], [0.984, 3.041, 18.093], [3.142, 4.94, 16.198], [5.962, 3.095, 12.99], [7.352, 6.378, 18.282], [9.588, 2.752, 17.856], [4.469, 9.958, 22.082], [7.134, 1.216, 20.98], [8.249, 2.967, 20.683], [5.721, 6.465, 20.498], [7.134, 8.214, 20.98], [2.568, 2.808, 16.582], [5.764, 1.212, 22.455], [9.646, 10.207, 15.325], [8.579, 4.716, 22.499], [5.76, 9.878, 18.338], [4.377, 8.492, 18.752], [4.658, 9.702, 16.494], [8.246, 9.965, 20.685], [5.074, 4.736, 15.114], [4.469, 2.958, 22.082], [9.726, 2.964, 22.063], [11.018, 8.214, 22.43], [8.578, 1.217, 22.498], [10.974, 6.463, 20.475], [4.468, 6.459, 22.08], [5.721, 9.964, 20.499], [10.079, 8.211, 17.368], [8.682, 8.471, 15.924], [3.321, 8.208, 22.498], [2.05, 6.503, 16.921], [3.321, 4.709, 22.498], [5.764, 8.21, 22.455], [1.889, 1.209, 20.963], [7.1, 1.408, 14.845], [11.015, 6.48, 18.288], [1.889, 4.709, 20.96], [4.422, 1.224, 18.066], [3.321, 1.208, 22.503], [3.221, 0.916, 16.452], [9.726, 6.463, 22.062], [5.969, 10.258, 14.825], [2.034, 9.832, 16.898], [11.019, 4.71, 22.431], [11.131, 4.281, 16.296], [11.016, 1.214, 22.43], [5.764, 4.712, 22.456], [7.107, 8.313, 18.855], [5.722, 2.966, 20.499], [6.91, 1.215, 18.789], [6.326, 2.852, 16.718], [0.573, 9.871, 18.357], [1.669, 8.159, 18.862], [3.004, 2.958, 20.684], [3.241, 8.192, 17.272], [1.888, 8.21, 20.96], [9.725, 9.963, 22.063], [6.666, 3.476, 14.782], [8.248, 6.464, 20.683], [9.184, 5.848, 18.124], [6.797, 4.575, 18.87], [8.579, 8.213, 22.497], [7.134, 4.714, 20.981], [10.974, 9.964, 20.475], [1.534, 4.759, 18.854], [4.178, 4.485, 17.808], [4.434, 6.869, 16.267], [4.228, 0.916, 14.662], [3.232, 10.152, 13.041], [10.324, 2.15, 14.817], [2.442, 6.717, 12.469], [1.745, 0.503, 14.553], [8.207, 1.508, 16.985], [4.384, 8.719, 14.07], [9.414, 7.161, 14.645], [4.789, 6.413, 12.322], [5.666, 6.815, 14.616], [3.707, 2.782, 11.65], [2.841, 5.953, 14.273], [1.555, 1.187, 18.711], [8.509, 3.654, 15.641]]}, "run_times": ["melt and quench of 2 cells with the learned potential PET-MAD, 64 runs (158 atoms): 2,570 to 5,644 s each on 4 vCPUs (AMD EPYC, Intel Xeon).", "r²SCAN relaxation, 128 runs (158 atoms): 248 to 4,506 s each on 16 vCPUs (AMD EPYC, Intel Xeon).", "HSE06 single point, 4 runs (158 atoms): 393 to 903 s each on 16 vCPUs (AMD EPYC, Intel Xeon)."]}